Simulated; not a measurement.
{"formula": "La2GaSn2", "space_group": "C2/m", "property": "Bader charges", "method": {"name": "r²SCAN, with Bader's analysis of the density", "program": "our DFT code", "known_error": "In our tests on over 100 crystals, our DFT code's and VASP's mean charges of an element differed by 0.01 e in the median, and by about 0.3 e at most, in perchlorates, where our DFT code's match a calculation with all the electrons."}, "notes": ["Sites are numbered by element in the order of the structure's list, and are given only where an element's atoms differ by 0.05 e or more.", "A Bader charge is not an oxidation state: in a salt it's usually smaller, and in an alloy it also counts how the atoms share the space.", "Our own script averages the atoms' charges, and gives any maximum of the density on a bond between two like atoms of a non-metal or metalloid to those atoms.", "Electrons between the atoms, as in an electride, count as an atom's unless the density has a maximum there.", "The values leave out spin–orbit coupling."], "structure": {"cell": {"a": 12.052, "b": 4.524, "c": 11.744, "beta": 113.44}, "sites": [["La", "4i", 0.0885, 0, 0.4055], ["La", "4i", 0.302, 0, 0.8497], ["Ga", "4i", 0.471, 0, 0.2167], ["Sn", "4i", 0.0689, 0, 0.9252], ["Sn", "4i", 0.3446, 0, 0.3635]], "relaxed_in": "r²SCAN", "starting_structure": "a calculated one from the Alexandria database"}, "values": {"mean_charges_e": {"La": 1.38, "Ga": -0.61, "Sn": -1.08}, "charges_of_unlike_sites_e": {"La1": 1.35, "La2": 1.42, "Sn1": -0.79, "Sn2": -1.37}, "mean_basin_volumes_Å3": {"La": 25.5, "Ga": 24.2, "Sn": 35.8}}, "ground_state": {"method": "r²SCAN", "program": "our DFT code", "energy_above_hull_meV_per_atom": 28, "magnetic_order": "none"}, "run_times": {"this_property": ["Our DFT code, r²SCAN single point with Bader charges (10 atoms, 384 k-points): 20 s on 16 vCPUs (AMD EPYC)."]}}